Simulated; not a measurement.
{"formula": "Ni9PtGe2", "space_group": "P4/mmm", "property": "magnetocrystalline anisotropy and orbital moments", "method": {"name": "r²SCAN with spin–orbit coupling, in the projected form, by second variation, summed by tetrahedra, without the spins' canting", "program": "dft", "known_error": "On 20 ferromagnetic metals in our tests, given their measured structures and orders, it had the measured easy direction for 16 and the anisotropy constant within a factor of two for 10, but another order can reverse its sign. r²SCAN has no unique form for spins that can tilt. On 60 random magnets with small cells, in the DFT code but with smearing, older PAW data and coarser k-meshes, the spin–orbit part in its multicollinear form, which we trust less, differed from the projected form's by a median of 21%, and had the other sign for 6."}, "notes": ["With so heavy an element, second variation can be a third off a self-consistent result.", "The anisotropy is for 0 K, and includes the dipolar energy. We haven't tested the orbital moments against measurements.", "An element's sites are numbered as they come in the structure.", "The remaining notes are on the crystal's structure and ground state.", "r²SCAN can give a metal moments that are too large, or that the real one lacks, and can choose the wrong order."], "structure": {"cell": {"a": 3.578, "c": 10.628}, "sites": [["Ni", "1a", 0, 0, 0], ["Ni", "2e", 0, 0.5, 0.5], ["Ni", "2g", 0, 0, 0.3368], ["Ni", "4i", 0, 0.5, 0.1724], ["Pt", "1c", 0.5, 0.5, 0], ["Ge", "2h", 0.5, 0.5, 0.3355]], "relaxed_in": "r²SCAN", "starting_structure": "a calculated one from the Alexandria database"}, "values": {"anisotropy_constant_MJ_per_m3": -7.31, "anisotropy_energy_meV_per_magnetic_atom": -0.89, "easy_plane_at_right_angles_to": "c", "direction_is_clear_of_the_k_point_error": true, "field_that_turns_it_out_of_the_plane_T": 56, "spin_magnetisation_T": 0.33, "orbital_moments_μB": {"spins along c": {"Ni1": -0.016, "Ni2": 0.003, "Ni3": 0.017, "Ni4": 0.034, "Pt": 0.14}, "spins along a": {"Ni1": 0.035, "Ni2": 0.006, "Ni3": 0.028, "Ni4": 0.009, "Pt": 0.174}}}, "ground_state": {"method": "r²SCAN", "program": "dft", "energy_above_hull_meV_per_atom": 43, "magnetic_order": "ferromagnetic"}, "notes_on_the_results": {"notes": ["Spin–orbit coupling is added to the collinear state by second variation. In r²SCAN the spin moments within atomic spheres are Ni1 0.70, Ni2 0.07, Ni3 0.35, Ni4 0.57, Pt 0.35 μB. The magnetic atoms are taken to be those of Ni1, Ni3 and Ni4.", "The spins lie in the plane at right angles to c. Along c they cost 0.89 meV per magnetic atom more, so K = −7.31 MJ/m³, to within about 0.76 from the k-points and how they are summed.", "In meV per magnetic atom, the energy along a less that along c is made of −0.70 from spin–orbit coupling in second variation with smearing, −0.18 from removing the smearing and +0.00 from the dipolar fields between the atoms (without a sample's shape). Half the change in each element's spin–orbit energy is Ni +0.07, Pt −0.77, Ge +0.00. That splits what two elements cause together equally between them, and would add up to the first part if second order were exact.", "Orbital moments are means over a site's atoms, projected on orthogonalised (Löwdin) atomic orbitals, in second variation, and positive where parallel to the atom's spin.", "As a magnet it has no easy axis, and so no magnetic hardness.", "The dipolar part is summed over the spin density of the run without spin–orbit coupling. It leaves out each atom's field on itself, taking an atom to be all the points that lie nearest to it.", "In its projected form, r²SCAN sees the spin density only along the direction that is being tested, so a tilt of the spins away from that direction has no exchange field. Symmetry lets the spins cant when they lie along some of these directions. The projected form leaves out the energy of that canting, which can exceed the whole anisotropy, and reverse its sign.", "The finest k-mesh has 7,776 points. The directions' energies are summed on it by tetrahedra, which have no smearing but converge more slowly with the k-mesh. The density, the spin and orbital moments and the elements' shares have a Gaussian smearing of 0.1 eV. The PAW data and the cutoff, of 627 eV, are the defaults of the DFT code."]}, "run_times": {"this_property": ["r²SCAN single point (12 atoms, 288 k-points, spin-polarised): 56 s on 4 vCPUs (Intel Xeon).", "NumPy and SciPy, dipolar sum over the spin density: 7 s on 4 vCPUs (Intel Xeon).", "r²SCAN single point with force-theorem magnetic anisotropy, continued from the converged state, 2 runs (12 atoms, 288 k-points, spin-polarised): 9.0 min (2,304-point k-mesh for the non-self-consistent bands) and 18 min (7,776-point k-mesh for the non-self-consistent bands) on 4 vCPUs (Intel Xeon).", "Together these used 1.8 vCPU-hours."]}}